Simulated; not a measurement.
{"formula": "Mg2CdZnO4", "space_group": "I-42m", "property": "dielectric response", "method": {"name": "r²SCAN perturbation theory, at 0 K", "program": "dft", "known_error": "In our tests against measurements, in r²SCAN, electronic permittivities of main-group and closed-shell compounds were typically 4% too high (65 crystals), and static ones under 20 were 4% off (85, mostly measured at room temperature)."}, "notes": ["The indices and the reflectance, at normal incidence, hold well below the gap and above the vibrations, and the polarisability is by Clausius and Mossotti's relation. A single permittivity is a mean over directions, and the single index and the reflectance follow from the mean electronic permittivity. The principal indices are listed lowest first, and the birefringence is their spread.", "Tensors have x along a and y in the plane of a and b, and a Born tensor is that of the atom at its site's listed position, with a row for each direction of the field.", "The listed frequencies are harmonic, at Γ and transverse, with each degenerate set given once. Stability away from Γ wasn't calculated.", "The static permittivity is for a cell that keeps its shape, so it leaves out any part from a piezoelectric strain.", "The remaining notes are on the crystal's structure and ground state.", "The gap of an oxide of Zn, Cd, In or tetravalent Sn in r²SCAN is often half the real one."], "values": {"static_permittivity": 7.37, "electronic_permittivity": 3.69, "ionic_permittivity": 3.69, "refractive_index": 1.92, "principal_refractive_indices": [1.902, 1.928, 1.928], "birefringence": 0.026, "reflectance_below_the_gap": 0.099, "electronic_polarisability_Å3_per_formula_unit": 11.5, "static_permittivity_tensor": [[7.46, 0, 0], [0, 7.46, 0], [0, 0, 7.19]], "electronic_permittivity_tensor": [[3.72, 0, 0], [0, 3.72, 0], [0, 0, 3.62]], "born_charges_e": [{"site": "Mg", "mean": 1.89, "tensor": [[1.83, -0.05, 0], [0.05, 1.83, 0], [0, 0, 1.99]]}, {"site": "Cd", "mean": 2.13, "tensor": [[2.2, 0, 0], [0, 2.2, 0], [0, 0, 2.0]]}, {"site": "Zn", "mean": 2.01, "tensor": [[2.07, 0, 0], [0, 2.07, 0], [0, 0, 1.88]]}, {"site": "O", "mean": -1.98, "tensor": [[-1.98, -0.25, 0.02], [-0.25, -1.98, 0.02], [0.01, 0.01, -1.97]]}], "infrared_active_frequencies_cm-1": [130, 145, 187, 319, 362, 409, 456, 485, 504, 523], "permittivity_that_each_adds": [0.05, 0.12, 0.15, 0.22, 0.04, 1.52, 0.79, 0.17, 0.13, 0.5], "other_optical_frequencies_cm-1": [271, 485, 489, 518, 532], "highest_polar_longitudinal_frequency_cm-1": 631}, "structure": {"cell": {"a": 4.707, "c": 9.241}, "sites": [["Mg", "4d", 0, 0.5, 0.25], ["Cd", "2a", 0, 0, 0], ["Zn", "2b", 0, 0, 0.5], ["O", "8i", 0.2304, 0.2304, 0.3649]], "relaxed_in": "r²SCAN", "starting_structure": "a calculated one from the Alexandria database"}, "ground_state": {"method": "r²SCAN", "program": "dft", "energy_above_hull_meV_per_atom": 99, "magnetic_order": "none"}, "notes_on_the_results": {"notes": ["Of the 3.69 that the ions add to the mean permittivity, 1.52 comes from the vibration at 409 cm⁻¹ (kinetic energy 82% O), 0.79 from that at 456 cm⁻¹ (56% O and 43% Mg) and 0.50 from that at 523 cm⁻¹ (65% O and 35% Mg). The lowest vibration that adds 0.1 or more is at 145 cm⁻¹ (53% Cd, 21% Mg and 18% O), and adds 0.12. The polar vibrations' mean frequency, weighted by what each adds and taken over inverse squares, is 358 cm⁻¹. That leaves out those under 145 cm⁻¹, which together add only 0.05.", "The lowest optical vibration's kinetic energy is 49% Cd and 41% Zn, and the highest one's 100% O."]}, "run_times": {"this_property": ["r²SCAN DFPT Γ-point phonons, permittivity and Born charges with their ground state (8 atoms, 128 k-points, further k-points of its own for the field's response): 39 s on 4 vCPUs (AMD EPYC)."]}}